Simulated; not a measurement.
{"formula": "Ba2CaIn2O6", "space_group": "I4/mmm", "property": "band gap under pressure", "method": {"name": "r²SCAN, from cells of slightly less and more volume with the shape and atoms relaxed, at 0 K", "program": "dft", "known_error": "In our tests of r²SCAN on nine mostly stiff crystals without moments, the gap's dE/d ln V was on average 1.0 eV from the measured one and its dE/dP 7 meV per GPa, though a soft crystal's error per GPa can be many times that."}, "notes": ["The remaining notes are on the crystal's structure and ground state.", "The gap of an oxide of Zn, Cd, In or tetravalent Sn in r²SCAN is often half the real one."], "values": {"gap_slope_with_pressure_meV_per_GPa": 18.6, "gap_slope_with_log_volume_eV": -1.99, "least_direct_gap_slope_with_log_volume_eV": -2.78, "hydrostatic_bulk_modulus_GPa": 107}, "structure": {"cell": {"a": 4.124, "c": 20.668}, "sites": [["Ba", "4e", 0, 0, 0.1803], ["Ca", "2a", 0, 0, 0], ["In", "4e", 0, 0, 0.4074], ["O", "4e", 0, 0, 0.3054], ["O", "8g", 0, 0.5, 0.0725]], "relaxed_in": "r²SCAN", "starting_structure": "a calculated one from the Open Quantum Materials Database"}, "ground_state": {"method": "r²SCAN", "program": "dft", "energy_above_hull_meV_per_atom": 35, "band_gap_eV": 1.52, "magnetic_order": "none"}, "notes_on_the_results": {"notes": ["With 2% less and more volume (steps of 0.02 in ln V), and the shape and atoms relaxed, the pressure changes by +2.23 and −2.04 GPa, which is a bulk modulus of 107 GPa. Each 1% of volume changes a by 0.27% and c by 0.45%.", "The r²SCAN gap changes by +39 meV when squeezed and by −40 meV when stretched, so dE/d ln V is −1.99 eV and dE/dP is 18.6 meV per GPa.", "The least direct gap changes by +55 meV when squeezed and by −56 meV when stretched, so its dE/d ln V is −2.78 eV and its dE/dP is 26.0 meV per GPa."]}, "run_times": {"this_property": ["r²SCAN relaxation in a fixed cell, 5 runs (11 atoms, 243 k-points): from 7 s (2 steps) to 14 s (5 steps) on 16 vCPUs (AMD EPYC), summing to 49 s.", "r²SCAN single point with band energies, 3 runs (11 atoms, 64 k-points, bands at 27 k-points): 9 to 11 s each on 4 vCPUs (AMD EPYC), summing to 30 s.", "Together these used 15 vCPU-minutes."]}}